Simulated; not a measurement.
{"formula": "C14H10Ag2N2O9", "space_group": "C2/c", "property": "orbital make-up of the electronic states", "method": {"name": "r²SCAN+rVV10, with Löwdin's projections of the states", "program": "our DFT code", "known_error": "In our tests on 61 crystals, our DFT code and VASP agreed within 0.05 eV on a centre and 1 point on a share nine times in ten, but another choice of orbitals often changes a share by 10 to 60% of itself, and typically moves a centre by 0.1 eV, or by 0.3 for an early metal's d and 0.7 for a metal's p."}, "notes": ["Our DFT code projects the states on free atoms' orbitals, made orthogonal by Löwdin's method, and our own script averages over energy, so counts and shares are approximate.", "A shell's centre is the mean energy of the middle 80% of its filled states, over all its element's atoms, and its marks are the means around their 10% and 90% points. Its count includes its share of the bonds, so a formally empty shell has one too.", "What a shell has below the lowest energy that is counted, as in the 2s bands of N, O and F, is left out, so its count can be short.", "Energies are from the valence-band top, and states are counted down to −12 eV. A shell may have gaps between its marks, so its centre is a mean and needn't be a level. Weight in a distant band can pull a mark far out, and the centre too.", "The shares of the highest filled and the lowest empty state are means over any states that are degenerate with them. Those within 0.3 eV can differ, since a flatter band nearby can outweigh that state.", "The rest of the states lies in shells that aren't named, such as most elements' outer s, or in no orbital, as between the atoms. Most metals' empty p shells aren't projected on, so their neighbours' counts and shares take in part of that weight.", "The remaining notes are on the crystal's structure and ground state.", "r²SCAN+rVV10 puts Cu's and Ag's filled d levels too high, so such a compound's gap is typically 0.6 to 1.1 eV too narrow, and can close."], "caution": "The crystal's structure or ground state is in some doubt; see the notes after the results.", "structure": {"cell": {"a": 19.416, "b": 6.661, "c": 11.864, "beta": 104.99}, "sites": [["Ag", "4a", 0, 0, 0], ["Ag", "4e", 0, 0.1268, 0.25], ["C", "8f", 0.0724, 0.3867, 0.4892], ["C", "8f", 0.1098, 0.4248, 0.0398], ["C", "8f", 0.1131, 0.3694, 0.1546], ["C", "8f", 0.1425, 0.1864, 0.1978], ["C", "8f", 0.1394, 0.3007, 0.97], ["C", "8f", 0.1696, 0.0633, 0.125], ["C", "8f", 0.17, 0.1186, 0.0124], ["O", "4e", 0, 0.792, 0.25], ["O", "8f", 0.0494, 0.2759, 0.5594], ["O", "8f", 0.0649, 0.3518, 0.3833], ["O", "8f", 0.1969, 0.1809, 0.7673], ["O", "8f", 0.2236, 0.2375, 0.604], ["N", "8f", 0.199, 0.1318, 0.6686], ["H", "8f", -0.0152, 0.2891, 0.8071], ["H", "8f", 0.0926, 0.4676, 0.2107], ["H", "8f", 0.1463, 0.1424, 0.2869], ["H", "8f", 0.1381, 0.3468, 0.8823], ["H", "8f", 0.194, 0.0214, 0.9601]], "relaxed_in": "r²SCAN+rVV10", "starting_structure": "a measured one from the Crystallography Open Database"}, "values": {"filled_shells": {"Ag 4d": {"electrons_per_atom": 9.8, "centre_eV": -1.74, "lower_mark_eV": -3.2, "upper_mark_eV": -0.4}, "C 2p": {"electrons_per_atom": 2.6, "centre_eV": -4.75, "lower_mark_eV": -9.3, "upper_mark_eV": -1.0}, "O 2p": {"electrons_per_atom": 4.6, "centre_eV": -3.57, "lower_mark_eV": -8.0, "upper_mark_eV": -0.9}, "N 2p": {"electrons_per_atom": 1.8, "centre_eV": -7.78, "lower_mark_eV": -8.3, "upper_mark_eV": -6.1}, "H 1s": {"electrons_per_atom": 0.6, "centre_eV": -6.0, "lower_mark_eV": -9.7, "upper_mark_eV": -3.1}}, "shares_within_0.3_eV_of_the_valence_band_top_percent": {"Ag 4d": 52, "O 2p": 36, "C 2p": 3, "the rest": 9}, "shares_within_0.3_eV_of_the_conduction_band_bottom_percent": {"O 2p": 40, "C 2p": 34, "N 2p": 21, "Ag 4d": 1, "the rest": 3}, "shares_of_the_highest_filled_state_percent": {"Ag 4d": 52, "O 2p": 37, "C 2p": 3, "the rest": 8}, "shares_of_the_lowest_empty_state_percent": {"O 2p": 40, "C 2p": 36, "N 2p": 21, "the rest": 3}}, "ground_state": {"method": "r²SCAN+rVV10", "program": "our DFT code", "energy_above_hull_meV_per_atom": 392, "magnetic_order": "none"}, "notes_on_the_results": {"notes": ["The remaining notes are on the crystal's structure and ground state.", "Its volume ends 8% smaller and its cell's a ends 8% shorter than in the measured structure from which it began. The calculation leaves out thermal and zero-point expansion."]}, "run_times": {"this_property": ["Our DFT code, r²SCAN+rVV10 single point with density of states (74 atoms, 48 k-points, 405-point k-mesh for the density of states): 3.8 min on 16 vCPUs (AMD EPYC)."]}}